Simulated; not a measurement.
{"formula": "K2NHS2O6", "space_group": "C2/c", "property": "infrared spectrum", "method": {"name": "r²SCAN, from the harmonic vibrations at Γ and the Born charges", "program": "dft", "known_error": "In our tests of r²SCAN on 200 measured infrared and Raman lines of 41 crystals, half of the frequencies were within 1.6% and nine in ten within 7%, soft ones worst, but no intensity was compared with a measurement."}, "notes": ["By symmetry, the optical modes are 17Ag + 19Bg, seen in Raman spectra alone; and 16Au + 17Bu, seen in infrared spectra alone.", "Only a few kinds of bond are examined in naming a mode's motion, so it may also stretch others.", "The lines are at their harmonic, transverse frequencies, and a negative one is imaginary. Stability away from Γ wasn't calculated. Intensities are areas, averaged over directions and for a mole of the formula as it's written. A relative one has the largest as 100, and is null where symmetry forbids the line. Brackets give the direction of the field that is absorbed. Only the main shares of the kinetic energy are given.", "Harmonic stretches of bonds to H lie several per cent above the real ones.", "The remaining notes are on the crystal's structure and ground state.", "A real form can lie above another if it is made at high pressure or temperature. DFT can also misrank two forms, as r²SCAN puts rutile above anatase, and hcp Co above bcc.", "The gap in r²SCAN is typically 20 to 30% too narrow, by our tests."], "caution": "Some of these results are doubtful; see the notes after them.", "structure": {"cell": {"a": 12.408, "b": 7.608, "c": 7.069, "beta": 89.83}, "sites": [["K", "8f", 0.1568, 0.1355, 0.3615], ["N", "4e", 0, 0.5797, 0.25], ["H", "4e", 0, 0.4467, 0.25], ["S", "8f", 0.0996, 0.3245, 0.8674], ["O", "8f", 0.0536, 0.2351, 0.032], ["O", "8f", 0.1481, 0.1983, 0.7369], ["O", "8f", 0.1694, 0.4714, 0.9136]], "relaxed_in": "r²SCAN", "starting_structure": "a measured one from the Crystallography Open Database"}, "values": {"infrared_active_lines": 33, "strongest_line_cm-1": null, "as_calculated_for_the_unstable_structure": {"strongest_line_cm-1": 1198, "its_intensity_km_per_mol": 1317, "total_intensity_km_per_mol": 5415, "highest_polar_longitudinal_frequency_cm-1": 3555, "lines": [{"frequency_cm-1": -399, "symmetry": "Bu (⊥ b)", "relative_intensity": 34, "raman_active": false, "kinetic_energy": "H 85%", "motion": "bends NHS₂O₆ groups"}, {"frequency_cm-1": -379, "symmetry": "Bg", "relative_intensity": null, "raman_active": true, "kinetic_energy": "H 81%", "motion": "bends NHS₂O₆ groups"}, {"frequency_cm-1": 68, "symmetry": "Au (∥ b)", "relative_intensity": 3, "raman_active": false, "kinetic_energy": "O 52%, K 40%"}, {"frequency_cm-1": 73, "symmetry": "Bg", "relative_intensity": null, "raman_active": true, "kinetic_energy": "O 51%, S 28%, K 18%", "motion": "shifts NHS₂O₆ groups"}, {"frequency_cm-1": 76, "symmetry": "Ag", "relative_intensity": null, "raman_active": true, "kinetic_energy": "K 56%, O 37%"}, {"frequency_cm-1": 77, "symmetry": "Bg", "relative_intensity": null, "raman_active": true, "kinetic_energy": "O 48%, K 27%, S 18%"}, {"frequency_cm-1": 88, "symmetry": "Bu (⊥ b)", "relative_intensity": 0, "raman_active": false, "kinetic_energy": "K 46%, O 43%"}, {"frequency_cm-1": 100, "symmetry": "Ag", "relative_intensity": null, "raman_active": true, "kinetic_energy": "O 43%, K 39%, S 17%"}, {"frequency_cm-1": 102, "symmetry": "Bu (⊥ b)", "relative_intensity": 0, "raman_active": false, "kinetic_energy": "O 71%, S 20%", "motion": "turns NHS₂O₆ groups"}, {"frequency_cm-1": 102, "symmetry": "Bg", "relative_intensity": null, "raman_active": true, "kinetic_energy": "K 51%, O 36%"}, {"frequency_cm-1": 104, "symmetry": "Au (∥ b)", "relative_intensity": 0, "raman_active": false, "kinetic_energy": "O 52%, K 34%", "motion": "turns NHS₂O₆ groups"}, {"frequency_cm-1": 105, "symmetry": "Bg", "relative_intensity": null, "raman_active": true, "kinetic_energy": "O 38%, S 24%, K 22%", "motion": "shifts NHS₂O₆ groups"}, {"frequency_cm-1": 105, "symmetry": "Ag", "relative_intensity": null, "raman_active": true, "kinetic_energy": "O 77%, S 18%"}, {"frequency_cm-1": 117, "symmetry": "Ag", "relative_intensity": null, "raman_active": true, "kinetic_energy": "K 89%"}, {"frequency_cm-1": 117, "symmetry": "Bg", "relative_intensity": null, "raman_active": true, "kinetic_energy": "K 60%, O 28%"}, {"frequency_cm-1": 125, "symmetry": "Bu (⊥ b)", "relative_intensity": 5, "raman_active": false, "kinetic_energy": "K 66%, O 25%"}, {"frequency_cm-1": 125, "symmetry": "Au (∥ b)", "relative_intensity": 1, "raman_active": false, "kinetic_energy": "K 64%, O 32%"}, {"frequency_cm-1": 127, "symmetry": "Ag", "relative_intensity": null, "raman_active": true, "kinetic_energy": "K 44%, O 41%"}, {"frequency_cm-1": 133, "symmetry": "Bu (⊥ b)", "relative_intensity": 8, "raman_active": false, "kinetic_energy": "K 63%, O 25%"}, {"frequency_cm-1": 149, "symmetry": "Bg", "relative_intensity": null, "raman_active": true, "kinetic_energy": "O 70%, K 24%"}, {"frequency_cm-1": 152, "symmetry": "Au (∥ b)", "relative_intensity": 0, "raman_active": false, "kinetic_energy": "K 82%"}, {"frequency_cm-1": 154, "symmetry": "Bu (⊥ b)", "relative_intensity": 1, "raman_active": false, "kinetic_energy": "O 62%, K 18%", "motion": "bends NHS₂O₆ groups"}, {"frequency_cm-1": 154, "symmetry": "Bg", "relative_intensity": null, "raman_active": true, "kinetic_energy": "O 60%, K 25%"}, {"frequency_cm-1": 158, "symmetry": "Au (∥ b)", "relative_intensity": 6, "raman_active": false, "kinetic_energy": "O 50%, K 41%"}, {"frequency_cm-1": 166, "symmetry": "Ag", "relative_intensity": null, "raman_active": true, "kinetic_energy": "O 48%, K 44%"}, {"frequency_cm-1": 171, "symmetry": "Bg", "relative_intensity": null, "raman_active": true, "kinetic_energy": "K 71%, O 15%"}, {"frequency_cm-1": 172, "symmetry": "Bu (⊥ b)", "relative_intensity": 5, "raman_active": false, "kinetic_energy": "O 46%, K 42%"}, {"frequency_cm-1": 200, "symmetry": "Ag", "relative_intensity": null, "raman_active": true, "kinetic_energy": "O 55%, K 26%", "motion": "bends NHS₂O₆ groups"}, {"frequency_cm-1": 205, "symmetry": "Au (∥ b)", "relative_intensity": 0, "raman_active": false, "kinetic_energy": "O 70%", "motion": "bends NHS₂O₆ groups"}, {"frequency_cm-1": 319, "symmetry": "Ag", "relative_intensity": null, "raman_active": true, "kinetic_energy": "O 91%", "motion": "bends NHS₂O₆ groups"}, {"frequency_cm-1": 320, "symmetry": "Au (∥ b)", "relative_intensity": 0, "raman_active": false, "kinetic_energy": "O 93%", "motion": "bends NHS₂O₆ groups"}, {"frequency_cm-1": 321, "symmetry": "Ag", "relative_intensity": null, "raman_active": true, "kinetic_energy": "O 85%", "motion": "bends NHS₂O₆ groups"}, {"frequency_cm-1": 324, "symmetry": "Au (∥ b)", "relative_intensity": 0, "raman_active": false, "kinetic_energy": "O 85%", "motion": "bends NHS₂O₆ groups"}, {"frequency_cm-1": 332, "symmetry": "Bg", "relative_intensity": null, "raman_active": true, "kinetic_energy": "O 85%", "motion": "bends NHS₂O₆ groups"}, {"frequency_cm-1": 334, "symmetry": "Bu (⊥ b)", "relative_intensity": 0, "raman_active": false, "kinetic_energy": "O 86%", "motion": "bends NHS₂O₆ groups"}, {"frequency_cm-1": 453, "symmetry": "Bu (⊥ b)", "relative_intensity": 4, "raman_active": false, "kinetic_energy": "O 71%, N 23%", "motion": "bends NHS₂O₆ groups"}, {"frequency_cm-1": 455, "symmetry": "Bg", "relative_intensity": null, "raman_active": true, "kinetic_energy": "O 62%, N 26%", "motion": "bends NHS₂O₆ groups"}, {"frequency_cm-1": 526, "symmetry": "Ag", "relative_intensity": null, "raman_active": true, "kinetic_energy": "O 79%", "motion": "bends NHS₂O₆ groups"}, {"frequency_cm-1": 533, "symmetry": "Au (∥ b)", "relative_intensity": 5, "raman_active": false, "kinetic_energy": "O 80%", "motion": "bends NHS₂O₆ groups"}, {"frequency_cm-1": 543, "symmetry": "Bu (⊥ b)", "relative_intensity": 2, "raman_active": false, "kinetic_energy": "O 79%, S 18%", "motion": "bends NHS₂O₆ groups"}, {"frequency_cm-1": 544, "symmetry": "Bg", "relative_intensity": null, "raman_active": true, "kinetic_energy": "O 80%, S 18%", "motion": "bends NHS₂O₆ groups"}, {"frequency_cm-1": 553, "symmetry": "Ag", "relative_intensity": null, "raman_active": true, "kinetic_energy": "O 78%, S 21%", "motion": "bends NHS₂O₆ groups"}, {"frequency_cm-1": 557, "symmetry": "Au (∥ b)", "relative_intensity": 0, "raman_active": false, "kinetic_energy": "O 78%, S 20%", "motion": "bends NHS₂O₆ groups"}, {"frequency_cm-1": 577, "symmetry": "Bu (⊥ b)", "relative_intensity": 31, "raman_active": false, "kinetic_energy": "O 52%, S 39%", "motion": "bends NHS₂O₆ groups"}, {"frequency_cm-1": 583, "symmetry": "Bg", "relative_intensity": null, "raman_active": true, "kinetic_energy": "O 58%, S 21%, N 19%", "motion": "bends NHS₂O₆ groups"}, {"frequency_cm-1": 593, "symmetry": "Bu (⊥ b)", "relative_intensity": 8, "raman_active": false, "kinetic_energy": "O 55%, S 22%, N 17%", "motion": "bends NHS₂O₆ groups"}, {"frequency_cm-1": 598, "symmetry": "Bg", "relative_intensity": null, "raman_active": true, "kinetic_energy": "O 56%, S 38%", "motion": "bends NHS₂O₆ groups"}, {"frequency_cm-1": 657, "symmetry": "Au (∥ b)", "relative_intensity": 0, "raman_active": false, "kinetic_energy": "O 46%, S 38%", "motion": "bends NHS₂O₆ groups"}, {"frequency_cm-1": 661, "symmetry": "Ag", "relative_intensity": null, "raman_active": true, "kinetic_energy": "O 47%, S 37%, N 15%", "motion": "bends NHS₂O₆ groups"}, {"frequency_cm-1": 822, "symmetry": "Au (∥ b)", "relative_intensity": 3, "raman_active": false, "kinetic_energy": "N 50%, O 24%, S 23%", "motion": "stretches N–S symmetrically"}, {"frequency_cm-1": 831, "symmetry": "Ag", "relative_intensity": null, "raman_active": true, "kinetic_energy": "N 48%, O 27%, S 21%", "motion": "stretches N–S symmetrically"}, {"frequency_cm-1": 870, "symmetry": "Bu (⊥ b)", "relative_intensity": 50, "raman_active": false, "kinetic_energy": "N 68%, S 17%", "motion": "stretches N–S antisymmetrically"}, {"frequency_cm-1": 873, "symmetry": "Bg", "relative_intensity": null, "raman_active": true, "kinetic_energy": "N 67%, S 19%", "motion": "stretches N–S antisymmetrically"}, {"frequency_cm-1": 1021, "symmetry": "Bu (⊥ b)", "relative_intensity": 17, "raman_active": false, "kinetic_energy": "O 92%", "motion": "stretches S–O symmetrically"}, {"frequency_cm-1": 1021, "symmetry": "Bg", "relative_intensity": null, "raman_active": true, "kinetic_energy": "O 92%", "motion": "stretches S–O symmetrically"}, {"frequency_cm-1": 1086, "symmetry": "Au (∥ b)", "relative_intensity": 8, "raman_active": false, "kinetic_energy": "O 78%, S 21%", "motion": "stretches S–O symmetrically"}, {"frequency_cm-1": 1087, "symmetry": "Ag", "relative_intensity": null, "raman_active": true, "kinetic_energy": "O 77%, S 21%", "motion": "stretches S–O symmetrically"}, {"frequency_cm-1": 1197, "symmetry": "Ag", "relative_intensity": null, "raman_active": true, "kinetic_energy": "O 56%, S 44%", "motion": "stretches S–O antisymmetrically"}, {"frequency_cm-1": 1198, "symmetry": "Bu (⊥ b)", "relative_intensity": 100, "raman_active": false, "kinetic_energy": "O 55%, S 44%", "motion": "stretches S–O antisymmetrically"}, {"frequency_cm-1": 1208, "symmetry": "Au (∥ b)", "relative_intensity": 2, "raman_active": false, "kinetic_energy": "O 56%, S 44%", "motion": "stretches S–O antisymmetrically"}, {"frequency_cm-1": 1208, "symmetry": "Bg", "relative_intensity": null, "raman_active": true, "kinetic_energy": "O 55%, S 44%", "motion": "stretches S–O antisymmetrically"}, {"frequency_cm-1": 1228, "symmetry": "Bg", "relative_intensity": null, "raman_active": true, "kinetic_energy": "O 53%, S 34%", "motion": "stretches S–O antisymmetrically"}, {"frequency_cm-1": 1234, "symmetry": "Bu (⊥ b)", "relative_intensity": 4, "raman_active": false, "kinetic_energy": "O 50%, S 32%", "motion": "stretches S–O antisymmetrically"}, {"frequency_cm-1": 1252, "symmetry": "Ag", "relative_intensity": null, "raman_active": true, "kinetic_energy": "O 53%, S 47%", "motion": "stretches S–O antisymmetrically"}, {"frequency_cm-1": 1254, "symmetry": "Au (∥ b)", "relative_intensity": 71, "raman_active": false, "kinetic_energy": "O 53%, S 47%", "motion": "stretches S–O antisymmetrically"}, {"frequency_cm-1": 1365, "symmetry": "Bg", "relative_intensity": null, "raman_active": true, "kinetic_energy": "H 73%", "motion": "bends NHS₂O₆ groups"}, {"frequency_cm-1": 1371, "symmetry": "Bu (⊥ b)", "relative_intensity": 14, "raman_active": false, "kinetic_energy": "H 69%", "motion": "bends NHS₂O₆ groups"}, {"frequency_cm-1": 3543, "symmetry": "Ag", "relative_intensity": null, "raman_active": true, "kinetic_energy": "H 93%", "motion": "stretches N–H"}, {"frequency_cm-1": 3549, "symmetry": "Au (∥ b)", "relative_intensity": 25, "raman_active": false, "kinetic_energy": "H 93%", "motion": "stretches N–H"}]}}, "ground_state": {"method": "r²SCAN", "program": "dft", "energy_above_hull_meV_per_atom": 55, "magnetic_order": "none"}, "notes_on_the_results": {"notes": ["No line or strength counts as a value, since the structure is unstable.", "The Born charges, as means over directions and each element's atoms, are 1.26 for K, −1.46 for N, 0.37 for H, 3.20 for S and −1.31 for O. A line's dipole needn't follow from the mean Born charges, since their principal values run from −2.29 to −0.93 for N, from 0.03 to 0.58 for H and from −2.07 to −0.89 for O.", "An imaginary frequency means that in r²SCAN the crystal would distort along that vibration. Moving the atoms along the vibration at 399i cm⁻¹ would lower the space group to Cc.", "The remaining notes are on the crystal's structure and ground state.", "Another structure of this formula, one from the Materials Project in space group Cc, lies 7 meV per atom below the crystal."]}, "run_times": {"this_property": ["r²SCAN DFPT Γ-point phonons, permittivity and Born charges with their ground state (24 atoms, 30 k-points, further k-points of its own for the field's response): 54 s on 16 vCPUs (AMD EPYC)."]}}